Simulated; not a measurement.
{"formula": "SrNiHfS3", "space_group": "P2_1/m", "property": "magnetic ground state among collinear orders", "method": {"name": "r²SCAN", "program": "dft", "known_error": "On metals of V to Ni other than oxides and halides in our tests, it told rightly whether a magnet has a net moment or is an antiferromagnet in 82 of 96, made strong magnets' net moments 14% too large on average, and gave moments to 13 of 22 that have no magnetic order. Its competing phases and elements may have used any of our builds. Put on one zero, their energies agreed within 0.13 meV per atom in nine of ten, but about one magnetic run in fifty ended in another state."}, "notes": ["The moments are spins alone, and a site's is that within a sphere whose radius is about 0.4 of its atom's shortest bond.", "The polarisation is averaged over about 0.1 eV.", "The values leave out spin–orbit coupling."], "caution": "Some of these results are doubtful; see the notes after them.", "values": {"magnetic_order": "ferromagnetic", "kind_of_order_is_decided_in_this_method": false, "net_moment_μB_per_formula_unit": 0.07, "magnetisation_T": 0.007, "site_moments_μB": {"Ni": 0.09}, "spin_polarisation_at_fermi_level_percent": 8, "list_of_orders": [{"order": "parallel spins", "energy_meV_per_magnetic_atom": 0}, {"order": "no moments", "energy_meV_per_magnetic_atom": 1.0}]}, "structure": {"cell": {"a": 7.889, "b": 3.723, "c": 8.571, "beta": 107.37}, "sites": [["Sr", "2e", 0.2085, 0.25, 0.252], ["Ni", "2e", 0.0944, 0.25, 0.6027], ["Hf", "2e", 0.6926, 0.25, 0.1759], ["S", "2e", 0.1027, 0.25, 0.8657], ["S", "2e", 0.5494, 0.25, 0.8489], ["S", "2e", 0.7806, 0.25, 0.4746]], "relaxed_in": "r²SCAN", "starting_structure": "a calculated one from the Alexandria database"}, "ground_state": {"method": "r²SCAN", "program": "dft", "energy_above_hull_meV_per_atom": 58}, "notes_on_the_results": {"notes": ["By their coarse meshes of k-points, the list's energies can be several meV off.", "The magnetic order is undecided, since the lowest states are too close to rank with confidence. The values are for one of them. DFT often gives a metal weak moments that the real one lacks, so this one's may not be real.", "No state is clearly lower than this one, of those found from seven collinear starts. The list's distances and energies, per Ni, are from rougher runs with fewer k-points, on the structure relaxed from parallel spins. With the full k-points, and relaxed only where that promised a gain, the best other state lies 1.0 meV per Ni higher. One rougher run, whose opposed spins are slight within the atomic spheres, ended 0.1 meV per Ni below parallel spins, and isn't counted among the other states."]}}